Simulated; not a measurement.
{"formula": "SrMnSb2", "space_group": "P4/nmm", "property": "surface energy and work function", "of": {"face": "(1 0 2)", "termination": "MnSb, with Sr at 0.16 Å beneath it as cut"}, "method": {"name": "r²SCAN+rVV10 on a slab", "program": "dft", "known_error": "In our r²SCAN tests on four faces of Fe and Ni, work functions were 0.25 to 1.0 eV too low, and Fe's mean surface energy matched measurement; other magnets' are untested."}, "notes": ["The slab was started in the crystal's magnetic order, and no other was tried at the face.", "The surface stress is rough: in our test on one face of a metal, it went from 0.8 to 1.9 N/m with the mesh and the thickness.", "The moments are sizes, for each element's outermost atoms, however deep those lie. Each is within a sphere whose radius is about 0.4 of its atom's shortest bond, so a change in that bond at the face changes the value by that alone.", "The slab is bare and stoichiometric. A learned potential (PET-OMat) chose its cut and starting positions, from which r²SCAN+rVV10 relaxed it, with its middle held. A reconstruction may have been missed, and no other thickness was tried.", "The values leave out spin–orbit coupling.", "The remaining notes are on the crystal's structure and ground state.", "r²SCAN+rVV10 can give a metal moments that are too large, or that the real one lacks, and can choose the wrong order."], "caution": "Some of these results are doubtful; see the notes after them.", "values": {"surface_energy_J_per_m2": 0.65, "work_function_eV": null, "tensile_surface_stress_averaged_over_directions_N_per_m": 0.3, "outer_atoms_move_out_from_slab_middle_A": {"Sb": 0.12, "Mn": -0.26}, "moment_within_spheres_of_topmost_atoms_μB": {"Mn": 4.2}, "their_moment_within_spheres_in_the_crystal_μB": {"Mn": 4.13}}, "structure": {"origin_choice": 2, "cell": {"a": 4.391, "c": 11.572}, "sites": [["Sr", "2c", 0.25, 0.25, 0.2734], ["Mn", "2a", 0.75, 0.25, 0], ["Sb", "2b", 0.75, 0.25, 0.5], ["Sb", "2c", 0.25, 0.25, 0.8567]], "relaxed_in": "r²SCAN+rVV10", "starting_structure": "a calculated one from the Materials Project", "slab": {"atoms": 24, "thickness_A": 10.5, "surface_cell": {"a": 4.39, "b": 14.53, "gamma": 90.0}}}, "ground_state": {"method": "r²SCAN+rVV10", "program": "dft", "energy_above_hull_meV_per_atom": 0, "magnetic_order": "antiferromagnetic"}, "notes_on_the_results": {"notes": ["The crystal has next to no gap, but the slab has one of 0.28 eV, and its Fermi level is taken at the middle of that. So its levels are unreliable, and aren't given as values.", "The cut breaks 9.4 Sr–Mn (3.85 Å), 9.4 Sr–Sb (3.42 to 3.45 Å), 3.1 Mn–Mn (3.11 Å), 3.1 Mn–Sb (2.75 Å) and 3.1 Sb–Sb (3.11 Å) bonds per nm², for the two new faces together."]}, "run_times": {"this_property": ["The learned potential PET-OMat, first guess at the structure, which DFT may not use (8 atoms): 10 s on 4 vCPUs (AMD EPYC).", "The learned potential PET-OMat, screening and relaxations of candidate slabs, 3 runs (at most 96 atoms): from 25 s (1 face) to 5.0 min (12 faces) on 16 vCPUs (AMD EPYC), summing to 6.0 min.", "r²SCAN+rVV10 relaxation in a fixed cell, 4 runs (spin-polarised, cell with vacuum): from 55 s (8 atoms, 81 k-points, 4 steps) to 3.1 min (24 atoms, 36 k-points, 6 steps) on 16 vCPUs (AMD EPYC), summing to 7.6 min.", "r²SCAN+rVV10 single point, 8 runs (spin-polarised): from 27 s (8 atoms, 169 k-points, cell with vacuum) to 2.2 min (24 atoms, 65 k-points, cell with vacuum) on 16 vCPUs (AMD EPYC), summing to 11 min.", "r²SCAN+rVV10 single point with band energies, 2 runs (24 atoms, bands at 21 k-points, spin-polarised, cell with vacuum): 3.0 min (65 k-points) and 3.5 min (52 k-points) on 16 vCPUs (AMD EPYC).", "Together these used 8.2 vCPU-hours.", "These runs were for 4 cuts of its faces together."]}}